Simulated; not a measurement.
{"formula": "Ti3TaN", "space_group": "Pm-3m", "property": "surface energy and work function", "of": {"face": "(1 1 1)", "terminations": ["Ti3Ta, with N at 1.20 Å beneath it as cut", "N, with Ti3Ta at 1.20 Å beneath it as cut"]}, "method": {"name": "r²SCAN on a slab", "program": "dft", "known_error": "In our r²SCAN tests, work functions were 0.2 eV too low on average and up to 0.7 (37 faces of 16 crystals), and five elements' mean surface energies within 21% of measurement; compounds' are untested."}, "notes": ["The surface stress is rough: in our test on one face of a metal, it went from 0.8 to 1.9 N/m with the mesh and the thickness.", "The cut breaks 20.0 Ti–Ta (2.94 Å), 20.0 Ti–Ti (2.94 Å) and 10.0 Ti–N (2.08 Å) bonds per nm², for the two new faces together.", "The slab's two sides differ, so its energy and stress are their means, and any pair of numbers is in the order of the terminations.", "The slab is bare and stoichiometric. A learned potential (PET-OMat) chose its cut and starting positions, from which r²SCAN relaxed it, with its middle held. A reconstruction may have been missed, and no other thickness was tried.", "The values leave out spin–orbit coupling."], "values": {"mean_surface_energy_J_per_m2": 2.8, "work_function_eV": [4.69, 4.66], "mean_tensile_surface_stress_averaged_over_directions_N_per_m": 0.2, "outer_atoms_move_out_from_slab_middle_A": [{"Ti": -0.07, "Ta": -0.07}, {"N": -0.5}]}, "structure": {"cell": {"a": 4.164}, "sites": [["Ti", "3c", 0, 0.5, 0.5], ["Ta", "1a", 0, 0, 0], ["N", "1b", 0.5, 0.5, 0.5]], "relaxed_in": "r²SCAN", "starting_structure": "a calculated one from the Open Quantum Materials Database", "slab": {"atoms": 30, "thickness_A": 14.4, "surface_cell": {"a": 5.89, "b": 5.89, "gamma": 60.0}}}, "ground_state": {"method": "r²SCAN", "program": "dft", "energy_above_hull_meV_per_atom": 77, "magnetic_order": "none"}, "notes_on_the_results": {"notes": ["Another cut of this face gives 2.74 J/m²."]}, "run_times": {"this_property": ["The learned potential PET-OMat, first guess at the structure, which DFT may not use (5 atoms): 12 s on 4 vCPUs (AMD EPYC).", "The learned potential PET-OMat, screening and relaxations of candidate slabs, 3 runs (at most 112 atoms): from 23 s (1 face) to 1.7 min (7 faces) on 16 vCPUs (Intel Xeon), summing to 2.6 min.", "r²SCAN relaxation in a fixed cell (20 atoms, 81 k-points, cell with vacuum, 5 steps): 1.7 min on 4 vCPUs (Intel Xeon Platinum 8259CL).", "r²SCAN relaxation in a fixed cell, 4 runs (cell with vacuum): from 34 s (30 atoms, 49 k-points, 6 steps) to 1.9 min (60 atoms, 28 k-points, 9 steps) on 16 vCPUs, summing to 4.7 min.", "r²SCAN single point, 4 runs: from 25 s (5 atoms, 2,704 k-points) to 63 s (20 atoms, 169 k-points, cell with vacuum) on 4 vCPUs, summing to 2.7 min.", "r²SCAN single point, 5 runs: from 24 s (30 atoms, 100 k-points, cell with vacuum) to 83 s (60 atoms, 60 k-points, cell with vacuum) on 16 vCPUs (AMD EPYC), summing to 4.1 min.", "Together these used 3.3 vCPU-hours.", "These runs were for 5 cuts of its faces together."]}}